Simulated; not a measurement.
{"material": "monolayer MoTe₂ on Sb(0001)", "family": "contacts to monolayer semiconductors", "design": {"channel": "MoTe2", "contact": "Sb", "face": null}, "system": "monolayer MoTe₂ on Sb(0001)", "channel": "MoTe₂", "contact": "Sb", "contact_structure": "arsenic type", "contact_face": "(0001)", "method": "One unstrained sheet on a slab of the contact, relaxed in r²SCAN+rVV10 by our DFT code, with 0.1 eV of Gaussian smearing, from a structure that the learned potential PET-MAD had chosen and relaxed. The free sheet's HSE06 band edges, with spin–orbit shifts from r²SCAN in VASP, are placed by the electrostatic potential at the sheet's innermost atoms. The values are the cells' weighted mean.", "check_against_measurements": {"summary": "Against published spectra of 18 monolayers on clean conductors (such as those of Bruix et al.), hole barriers were 0.20 eV off (root mean square, and 0.64 at worst), and the change from one channel to another 0.13 eV off, while three monolayer transistors' electron barriers (Xing et al. and Liu et al.) were 0.16 to 0.63 eV under the calculated ones. The change from one contact to another is much less sure: in those spectra it was 0.23 eV off, no better than predicting no change (0.20), and in devices, mostly of thicker flakes that were calculated as one sheet, it was 0.34 eV off against 0.42, a gain that rests on one laboratory's series, with only 5 of 14 large calculated changes measured at half their size or more. One more measured contact gave no result, as its relaxation didn't settle. A later comparison, with one spectrum each of MoSSe, WSSe, PtTe₂, phosphorene, arsenene and PbI₂ (such as that of Sakano et al.), was worse: their hole barriers were 0.38 eV off (0.73 for phosphorene), and a change of channel 0.41 eV, against 0.73 for predicting none. Beyond those, only the dichalcogenides of Mo and W, PtSe₂, InSe and GaSe were compared. The other properties, the metallic compounds and most of the other contacts weren't.", "properties": {"electron barrier": {"bar": "missed, with an error of 0.23 eV in a change of contact in spectra, against 0.20 for predicting no change, though it met the bar in devices and, over all the spectra, for a change of channel", "least_change_taken_as_resolved": "0.45 eV"}, "hole barrier": {"bar": "missed, with an error of 0.23 eV in a change of contact in spectra, against 0.20 for predicting no change, though it met the bar in devices and, over all the spectra, for a change of channel", "least_change_taken_as_resolved": "0.45 eV"}}, "failed": {"a barrier's change between two contacts, against spectra": "an error in a change of 0.23 eV, against a bar of 0.40 and 0.20 for predicting no change, though it beat that against devices"}}, "limits": "This is an ideal, clean and static contact to an undoped sheet, unlike a metal that is evaporated straight onto one. The free sheet's edges are moved rigidly, which leaves out the contact's screening of the gap and the mixing of their states. Barriers read from transistors can be far lower. Only pure Fe, Co and Ni have spin, and no charge density wave is looked for. The sheet can shift one thin slab's work function by up to about 0.3 eV.", "definitions": "The electron barrier is the sheet's conduction edge less the Fermi level, and the hole barrier the Fermi level less its valence edge. The spacing is between the two facing planes of atoms. The work of separation parts the two without letting either relax.", "free_sheet": {"structure": "2H", "lattice_A": [3.539, 3.539], "ionisation_energy_eV": 5.079, "electron_affinity_eV": 3.703}, "values": {"electron_barrier_eV": 0.341, "hole_barrier_eV": 1.034, "work_function_of_slab_underside_eV": 4.137, "vacuum_level_change_on_adding_sheet_eV": -0.088, "rigid_work_of_separation_J_per_m2": 0.263, "spacing_between_outer_planes_A": 3.651}, "cells": [{"contact_thickness": "6 planes", "contact_strains": [-0.0172, -0.0172], "area_A2": 140.99, "weight": 0.5, "values": {"electron_barrier_eV": 0.332, "hole_barrier_eV": 1.044, "work_function_of_slab_underside_eV": 4.122, "vacuum_level_change_on_adding_sheet_eV": -0.083, "rigid_work_of_separation_J_per_m2": 0.259, "spacing_between_outer_planes_A": 3.656}, "largest_force_eV_per_A": 0.009, "structure_from_learned_potential": {"cell_A": [[-3.539, 12.259, 0.0], [-8.847, -9.194, 0.0], [0.0, 0.0, 30.593]], "symbols": ["Mo", "Te", "Te", "Mo", "Te", "Te", "Mo", "Te", "Te", "Mo", "Te", "Te", "Mo", "Te", "Te", "Mo", "Te", "Te", "Mo", "Te", "Te", "Mo", "Te", "Te", "Mo", "Te", "Te", "Mo", "Te", "Te", "Mo", "Te", "Te", "Mo", "Te", "Te", "Mo", "Te", "Te", "Sb", "Sb", "Sb", "Sb", "Sb", "Sb", "Sb", "Sb", "Sb", "Sb", "Sb", "Sb", "Sb", "Sb", "Sb", "Sb", "Sb", "Sb", "Sb", "Sb", "Sb", "Sb", "Sb", "Sb", "Sb", "Sb", "Sb", "Sb", "Sb", "Sb", "Sb", "Sb", "Sb", "Sb", "Sb", "Sb", "Sb", "Sb", "Sb", "Sb", "Sb", "Sb", "Sb", "Sb", "Sb", "Sb", "Sb", "Sb", "Sb", "Sb", "Sb", "Sb", "Sb", "Sb"], "positions_A": [[-10.418, 4.086, 21.801], [-10.419, 6.139, 23.568], [-10.442, 6.114, 19.985], [-12.202, 7.143, 21.767], [-12.185, 9.194, 23.539], [-12.194, 9.173, 19.934], [-13.954, 10.207, 21.742], [-13.936, 12.239, 23.556], [-13.941, 12.269, 19.964], [-8.652, 7.147, 21.75], [-8.655, 9.185, 23.537], [-8.643, 9.18, 19.93], [-10.419, 10.206, 21.73], [-10.409, 12.241, 23.536], [-10.415, 12.258, 19.934], [-12.177, 13.282, 21.759], [-12.168, 15.316, 23.565], [-12.202, 15.342, 19.976], [-6.875, 10.194, 21.753], [-6.892, 12.232, 23.558], [-6.857, 12.232, 19.966], [-8.645, 13.268, 21.745], [-8.648, 15.309, 23.54], [-8.653, 15.309, 19.939], [-10.416, 16.346, 21.75], [-10.415, 18.384, 23.54], [-10.423, 18.389, 19.939], [-3.328, 10.202, 21.786], [-3.338, 12.242, 23.592], [-3.329, 12.249, 20.02], [-5.112, 13.26, 21.793], [-5.122, 15.318, 23.564], [-5.116, 15.282, 19.975], [-6.885, 16.332, 21.747], [-6.876, 18.376, 23.536], [-6.871, 18.372, 19.934], [-8.643, 19.397, 21.742], [-8.648, 21.427, 23.554], [-8.617, 21.448, 19.962], [-2.39, 8.148, 16.445], [-5.305, 5.1, 16.441], [-1.178, 4.11, 16.44], [-8.248, 2.011, 16.445], [-4.14, 1.04, 16.45], [-0.017, -0.002, 16.413], [-7.077, -2.048, 16.48], [-6.508, 9.185, 16.454], [-9.404, 6.118, 16.441], [-10.015, 3.729, 14.909], [-4.149, 9.858, 14.901], [-8.859, -0.37, 14.92], [-7.065, 6.806, 14.891], [-2.956, 5.78, 14.883], [-7.65, -4.426, 14.921], [-5.906, 2.72, 14.893], [-1.783, 1.72, 14.901], [-4.73, -1.359, 14.922], [-10.616, 1.362, 12.519], [-4.718, 7.491, 12.519], [-9.437, -2.724, 12.519], [-7.667, 4.427, 12.519], [-3.539, 3.405, 12.519], [-8.257, -6.81, 12.519], [-6.488, 0.34, 12.519], [-2.359, -0.681, 12.519], [-5.308, -3.746, 12.519], [-5.898, -6.129, 10.978], [-8.847, -9.194, 10.978], [-8.257, 2.043, 10.978], [-2.949, -3.065, 10.978], [-11.206, -1.022, 10.978], [-7.078, -2.043, 10.978], [-5.308, 5.108, 10.978], [-10.027, -5.108, 10.978], [-4.129, 1.022, 10.978], [-10.027, 3.746, 8.538], [-4.129, 9.875, 8.538], [-8.847, -0.34, 8.538], [-7.078, 6.81, 8.538], [-2.949, 5.789, 8.538], [-7.667, -4.427, 8.538], [-5.898, 2.724, 8.538], [-1.769, 1.703, 8.538], [-4.718, -1.362, 8.538], [-5.308, -3.746, 7.0], [-8.257, -6.81, 7.0], [-7.667, 4.427, 7.0], [-2.359, -0.681, 7.0], [-10.616, 1.362, 7.0], [-6.488, 0.34, 7.0], [-4.718, 7.491, 7.0], [-9.437, -2.724, 7.0], [-3.539, 3.405, 7.0]]}, "structure_after_dft": {"cell_A": [[-3.539, 12.259, 0.0], [-8.847, -9.194, 0.0], [0.0, 0.0, 30.593]], "symbols": ["Mo", "Te", "Te", "Mo", "Te", "Te", "Mo", "Te", "Te", "Mo", "Te", "Te", "Mo", "Te", "Te", "Mo", "Te", "Te", "Mo", "Te", "Te", "Mo", "Te", "Te", "Mo", "Te", "Te", "Mo", "Te", "Te", "Mo", "Te", "Te", "Mo", "Te", "Te", "Mo", "Te", "Te", "Sb", "Sb", "Sb", "Sb", "Sb", "Sb", "Sb", "Sb", "Sb", "Sb", "Sb", "Sb", "Sb", "Sb", "Sb", "Sb", "Sb", "Sb", "Sb", "Sb", "Sb", "Sb", "Sb", "Sb", "Sb", "Sb", "Sb", "Sb", "Sb", "Sb", "Sb", "Sb", "Sb", "Sb", "Sb", "Sb", "Sb", "Sb", "Sb", "Sb", "Sb", "Sb", "Sb", "Sb", "Sb", "Sb", "Sb", "Sb", "Sb", "Sb", "Sb", "Sb", "Sb", "Sb"], "positions_A": [[-10.418, 4.084, 21.853], [-10.421, 6.14, 23.62], [-10.446, 6.108, 20.036], [-12.202, 7.142, 21.818], [-12.187, 9.197, 23.59], [-12.196, 9.173, 19.994], [-13.953, 10.211, 21.792], [-13.934, 12.241, 23.607], [-13.944, 12.273, 20.019], [-8.657, 7.141, 21.8], [-8.656, 9.183, 23.586], [-8.646, 9.176, 19.99], [-10.419, 10.206, 21.782], [-10.405, 12.242, 23.586], [-10.415, 12.258, 19.988], [-12.173, 13.281, 21.809], [-12.165, 15.317, 23.616], [-12.204, 15.339, 20.031], [-6.873, 10.189, 21.802], [-6.892, 12.228, 23.607], [-6.852, 12.23, 20.018], [-8.639, 13.262, 21.791], [-8.646, 15.307, 23.587], [-8.649, 15.308, 19.992], [-10.413, 16.34, 21.799], [-10.415, 18.383, 23.588], [-10.427, 18.384, 19.994], [-3.327, 10.202, 21.837], [-3.338, 12.241, 23.644], [-3.328, 12.249, 20.071], [-5.109, 13.256, 21.843], [-5.124, 15.318, 23.614], [-5.112, 15.279, 20.029], [-6.881, 16.33, 21.795], [-6.876, 18.377, 23.583], [-6.872, 18.373, 19.988], [-8.644, 19.396, 21.789], [-8.649, 21.424, 23.604], [-8.617, 21.448, 20.015], [-2.382, 8.149, 16.358], [-5.302, 5.109, 16.36], [-1.172, 4.111, 16.352], [-8.252, 2.017, 16.356], [-4.143, 1.05, 16.366], [-0.013, 0.002, 16.319], [-7.072, -2.045, 16.391], [-6.5, 9.194, 16.363], [-9.397, 6.125, 16.351], [-10.012, 3.738, 14.812], [-4.142, 9.862, 14.805], [-8.853, -0.367, 14.828], [-7.058, 6.814, 14.799], [-2.954, 5.783, 14.794], [-7.644, -4.421, 14.827], [-5.906, 2.731, 14.806], [-1.783, 1.725, 14.809], [-4.727, -1.348, 14.834], [-10.616, 1.362, 12.461], [-4.718, 7.491, 12.461], [-9.437, -2.724, 12.461], [-7.667, 4.427, 12.461], [-3.539, 3.405, 12.461], [-8.257, -6.81, 12.461], [-6.488, 0.34, 12.461], [-2.359, -0.681, 12.461], [-5.308, -3.746, 12.461], [-5.898, -6.129, 10.931], [-8.847, -9.194, 10.931], [-8.257, 2.043, 10.931], [-2.949, -3.065, 10.931], [-11.206, -1.022, 10.931], [-7.078, -2.043, 10.931], [-5.308, 5.108, 10.931], [-10.027, -5.108, 10.931], [-4.129, 1.022, 10.931], [-10.027, 3.746, 8.569], [-4.129, 9.875, 8.569], [-8.847, -0.34, 8.569], [-7.078, 6.81, 8.569], [-2.949, 5.789, 8.569], [-7.667, -4.427, 8.569], [-5.898, 2.724, 8.569], [-1.769, 1.703, 8.569], [-4.718, -1.362, 8.569], [-5.308, -3.746, 7.029], [-8.257, -6.81, 7.029], [-7.667, 4.427, 7.029], [-2.359, -0.681, 7.029], [-10.616, 1.362, 7.029], [-6.488, 0.34, 7.029], [-4.718, 7.491, 7.029], [-9.437, -2.724, 7.029], [-3.539, 3.405, 7.029]]}}, {"contact_thickness": "8 planes", "contact_strains": [-0.0172, -0.0172], "area_A2": 140.99, "weight": 0.5, "values": {"electron_barrier_eV": 0.351, "hole_barrier_eV": 1.025, "work_function_of_slab_underside_eV": 4.152, "vacuum_level_change_on_adding_sheet_eV": -0.093, "rigid_work_of_separation_J_per_m2": 0.268, "spacing_between_outer_planes_A": 3.647}, "largest_force_eV_per_A": 0.015, "structure_from_learned_potential": {"cell_A": [[-3.539, 12.259, 0.0], [-8.847, -9.194, 0.0], [0.0, 0.0, 34.579]], "symbols": ["Mo", "Te", "Te", "Mo", "Te", "Te", "Mo", "Te", "Te", "Mo", "Te", "Te", "Mo", "Te", "Te", "Mo", "Te", "Te", "Mo", "Te", "Te", "Mo", "Te", "Te", "Mo", "Te", "Te", "Mo", "Te", "Te", "Mo", "Te", "Te", "Mo", "Te", "Te", "Mo", "Te", "Te", "Sb", "Sb", "Sb", "Sb", "Sb", "Sb", "Sb", "Sb", "Sb", "Sb", "Sb", "Sb", "Sb", "Sb", "Sb", "Sb", "Sb", "Sb", "Sb", "Sb", "Sb", "Sb", "Sb", "Sb", "Sb", "Sb", "Sb", "Sb", "Sb", "Sb", "Sb", "Sb", "Sb", "Sb", "Sb", "Sb", "Sb", "Sb", "Sb", "Sb", "Sb", "Sb", "Sb", "Sb", "Sb", "Sb", "Sb", "Sb", "Sb", "Sb", "Sb", "Sb", "Sb", "Sb", "Sb", "Sb", "Sb", "Sb", "Sb", "Sb", "Sb", "Sb", "Sb", "Sb", "Sb", "Sb", "Sb", "Sb", "Sb", "Sb", "Sb", "Sb"], "positions_A": [[-10.425, 4.086, 25.788], [-10.426, 6.139, 27.556], [-10.448, 6.115, 23.971], [-12.209, 7.144, 25.754], [-12.192, 9.194, 27.527], [-12.201, 9.174, 23.923], [-13.96, 10.207, 25.73], [-13.944, 12.24, 27.544], [-13.948, 12.27, 23.952], [-8.659, 7.146, 25.738], [-8.662, 9.185, 27.525], [-8.65, 9.18, 23.92], [-10.426, 10.206, 25.719], [-10.416, 12.242, 27.524], [-10.421, 12.259, 23.922], [-12.184, 13.282, 25.746], [-12.175, 15.317, 27.552], [-12.208, 15.342, 23.963], [-6.881, 10.194, 25.741], [-6.898, 12.233, 27.545], [-6.864, 12.232, 23.953], [-8.652, 13.268, 25.732], [-8.655, 15.31, 27.527], [-8.66, 15.309, 23.926], [-10.422, 16.346, 25.738], [-10.421, 18.384, 27.528], [-10.43, 18.389, 23.926], [-3.334, 10.203, 25.774], [-3.345, 12.242, 27.579], [-3.336, 12.25, 24.007], [-5.119, 13.261, 25.78], [-5.129, 15.318, 27.551], [-5.122, 15.283, 23.962], [-6.892, 16.332, 25.735], [-6.883, 18.376, 27.523], [-6.878, 18.372, 23.922], [-8.65, 19.397, 25.73], [-8.656, 21.428, 27.542], [-8.624, 21.448, 23.95], [-2.389, 8.148, 20.43], [-5.305, 5.101, 20.426], [-1.177, 4.112, 20.424], [-8.247, 2.011, 20.43], [-4.142, 1.04, 20.434], [-0.017, -0.001, 20.397], [-7.076, -2.047, 20.463], [-2.971, -3.072, 20.437], [-5.864, -6.139, 20.426], [-10.014, 3.73, 18.892], [-4.149, 9.858, 18.883], [-8.858, -0.37, 18.9], [-7.065, 6.807, 18.872], [-2.956, 5.781, 18.864], [-7.65, -4.426, 18.902], [-5.906, 2.722, 18.874], [-1.784, 1.722, 18.883], [-4.73, -1.358, 18.9], [-10.616, 1.362, 16.514], [-4.718, 7.491, 16.514], [-9.437, -2.724, 16.514], [-7.667, 4.427, 16.514], [-3.539, 3.405, 16.514], [-8.257, -6.81, 16.514], [-6.488, 0.34, 16.514], [-2.359, -0.681, 16.514], [-5.308, -3.746, 16.514], [-5.898, -6.129, 14.974], [-8.847, -9.194, 14.974], [-8.257, 2.043, 14.974], [-2.949, -3.065, 14.974], [-11.206, -1.022, 14.974], [-7.078, -2.043, 14.974], [-5.308, 5.108, 14.974], [-10.027, -5.108, 14.974], [-4.129, 1.022, 14.974], [-10.027, 3.746, 12.509], [-4.129, 9.875, 12.509], [-8.847, -0.34, 12.509], [-7.078, 6.81, 12.509], [-2.949, 5.789, 12.509], [-7.667, -4.427, 12.509], [-5.898, 2.724, 12.509], [-1.769, 1.703, 12.509], [-4.718, -1.362, 12.509], [-5.308, -3.746, 10.971], [-8.257, -6.81, 10.971], [-7.667, 4.427, 10.971], [-2.359, -0.681, 10.971], [-10.616, 1.362, 10.971], [-6.488, 0.34, 10.971], [-4.718, 7.491, 10.971], [-9.437, -2.724, 10.971], [-3.539, 3.405, 10.971], [-5.898, -6.129, 8.541], [-8.847, -9.194, 8.541], [-8.257, 2.043, 8.541], [-2.949, -3.065, 8.541], [-11.206, -1.022, 8.541], [-7.078, -2.043, 8.541], [-5.308, 5.108, 8.541], [-10.027, -5.108, 8.541], [-4.129, 1.022, 8.541], [-4.718, -1.362, 7.0], [-7.667, -4.427, 7.0], [-7.078, 6.81, 7.0], [-1.769, 1.703, 7.0], [-10.027, 3.746, 7.0], [-5.898, 2.724, 7.0], [-4.129, 9.875, 7.0], [-8.847, -0.34, 7.0], [-2.949, 5.789, 7.0]]}, "structure_after_dft": {"cell_A": [[-3.539, 12.259, 0.0], [-8.847, -9.194, 0.0], [0.0, 0.0, 34.579]], "symbols": ["Mo", "Te", "Te", "Mo", "Te", "Te", "Mo", "Te", "Te", "Mo", "Te", "Te", "Mo", "Te", "Te", "Mo", "Te", "Te", "Mo", "Te", "Te", "Mo", "Te", "Te", "Mo", "Te", "Te", "Mo", "Te", "Te", "Mo", "Te", "Te", "Mo", "Te", "Te", "Mo", "Te", "Te", "Sb", "Sb", "Sb", "Sb", "Sb", "Sb", "Sb", "Sb", "Sb", "Sb", "Sb", "Sb", "Sb", "Sb", "Sb", "Sb", "Sb", "Sb", "Sb", "Sb", "Sb", "Sb", "Sb", "Sb", "Sb", "Sb", "Sb", "Sb", "Sb", "Sb", "Sb", "Sb", "Sb", "Sb", "Sb", "Sb", "Sb", "Sb", "Sb", "Sb", "Sb", "Sb", "Sb", "Sb", "Sb", "Sb", "Sb", "Sb", "Sb", "Sb", "Sb", "Sb", "Sb", "Sb", "Sb", "Sb", "Sb", "Sb", "Sb", "Sb", "Sb", "Sb", "Sb", "Sb", "Sb", "Sb", "Sb", "Sb", "Sb", "Sb", "Sb", "Sb"], "positions_A": [[-10.425, 4.085, 25.811], [-10.429, 6.142, 27.577], [-10.454, 6.11, 23.994], [-12.21, 7.143, 25.775], [-12.194, 9.198, 27.547], [-12.203, 9.174, 23.951], [-13.96, 10.212, 25.749], [-13.941, 12.242, 27.565], [-13.951, 12.275, 23.977], [-8.665, 7.143, 25.756], [-8.664, 9.184, 27.544], [-8.653, 9.179, 23.946], [-10.426, 10.207, 25.739], [-10.413, 12.243, 27.544], [-10.422, 12.259, 23.946], [-12.18, 13.283, 25.766], [-12.172, 15.318, 27.574], [-12.212, 15.341, 23.989], [-6.88, 10.19, 25.759], [-6.899, 12.229, 27.565], [-6.859, 12.231, 23.977], [-8.647, 13.263, 25.749], [-8.653, 15.308, 27.544], [-8.657, 15.308, 23.949], [-10.42, 16.341, 25.755], [-10.423, 18.384, 27.544], [-10.434, 18.385, 23.951], [-3.334, 10.202, 25.795], [-3.345, 12.242, 27.602], [-3.336, 12.25, 24.031], [-5.117, 13.258, 25.801], [-5.132, 15.319, 27.572], [-5.12, 15.28, 23.988], [-6.888, 16.33, 25.752], [-6.884, 18.378, 27.54], [-6.879, 18.374, 23.945], [-8.651, 19.396, 25.746], [-8.656, 21.425, 27.561], [-8.624, 21.449, 23.972], [-2.385, 8.148, 20.325], [-5.302, 5.109, 20.328], [-1.172, 4.112, 20.318], [-8.252, 2.017, 20.323], [-4.144, 1.052, 20.332], [-0.013, 0.002, 20.282], [-7.074, -2.046, 20.359], [-2.961, -3.066, 20.33], [-5.856, -6.134, 20.315], [-10.011, 3.738, 18.78], [-4.142, 9.86, 18.772], [-8.854, -0.368, 18.798], [-7.056, 6.814, 18.766], [-2.955, 5.783, 18.761], [-7.644, -4.421, 18.795], [-5.907, 2.733, 18.774], [-1.785, 1.727, 18.777], [-4.728, -1.348, 18.806], [-10.616, 1.362, 16.422], [-4.718, 7.491, 16.422], [-9.437, -2.724, 16.422], [-7.667, 4.427, 16.422], [-3.539, 3.405, 16.422], [-8.257, -6.81, 16.422], [-6.488, 0.34, 16.422], [-2.359, -0.681, 16.422], [-5.308, -3.746, 16.422], [-5.898, -6.129, 14.888], [-8.847, -9.194, 14.888], [-8.257, 2.043, 14.888], [-2.949, -3.065, 14.888], [-11.206, -1.022, 14.888], [-7.078, -2.043, 14.888], [-5.308, 5.108, 14.888], [-10.027, -5.108, 14.888], [-4.129, 1.022, 14.888], [-10.027, 3.746, 12.546], [-4.129, 9.875, 12.546], [-8.847, -0.34, 12.546], [-7.078, 6.81, 12.546], [-2.949, 5.789, 12.546], [-7.667, -4.427, 12.546], [-5.898, 2.724, 12.546], [-1.769, 1.703, 12.546], [-4.718, -1.362, 12.546], [-5.308, -3.746, 11.014], [-8.257, -6.81, 11.014], [-7.667, 4.427, 11.014], [-2.359, -0.681, 11.014], [-10.616, 1.362, 11.014], [-6.488, 0.34, 11.014], [-4.718, 7.491, 11.014], [-9.437, -2.724, 11.014], [-3.539, 3.405, 11.014], [-5.898, -6.129, 8.647], [-8.847, -9.194, 8.647], [-8.257, 2.043, 8.647], [-2.949, -3.065, 8.647], [-11.206, -1.022, 8.647], [-7.078, -2.043, 8.647], [-5.308, 5.108, 8.647], [-10.027, -5.108, 8.647], [-4.129, 1.022, 8.647], [-4.718, -1.362, 7.109], [-7.667, -4.427, 7.109], [-7.078, 6.81, 7.109], [-1.769, 1.703, 7.109], [-10.027, 3.746, 7.109], [-5.898, 2.724, 7.109], [-4.129, 9.875, 7.109], [-8.847, -0.34, 7.109], [-2.949, 5.789, 7.109]]}}], "run_times": ["starting structure from the learned potential PET-MAD, 2 runs (93 to 111 atoms): 38 to 42 s each on 16 vCPUs (AMD EPYC, Intel Xeon).", "r²SCAN+rVV10 relaxation in our DFT code (93 atoms): 1,409 s on 16 vCPUs (AMD EPYC).", "r²SCAN+rVV10 single point in our DFT code, 2 runs (93 to 111 atoms): 147 to 216 s each on 60 vCPUs (AMD EPYC).", "r²SCAN+rVV10 single points on the whole and its two parts in our DFT code (93 atoms): 236 s on 16 vCPUs (AMD EPYC).", "r²SCAN+rVV10 relaxation in our DFT code (111 atoms): 940 s on 60 vCPUs (AMD EPYC).", "r²SCAN+rVV10 single points on the whole and its two parts in our DFT code (111 atoms): 243 s on 60 vCPUs (AMD EPYC)."]}